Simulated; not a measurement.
{"formula": "CdZnSeS", "space_group": "R3m", "property": "surface energy and band edges", "of": {"face": "(0 1 -1 5)", "terminations": ["Cd, with Se at 0.15 Å beneath it as cut", "S, with Zn at 0.45 Å beneath it as cut"]}, "method": {"name": "r²SCAN on a slab", "program": "dft"}, "notes": ["The cut breaks 2.8 Cd–Se (2.59 Å), 2.8 Zn–S (2.43 Å) and 2.8 Zn–Se (2.44 Å) bonds per nm², for the two new faces together.", "The slab's two sides differ, so its energy and stress are their means, and any pair of numbers is in the order of the terminations.", "The slab is bare and stoichiometric. A learned potential (PET-OMat) chose its cut.", "The remaining notes are on the crystal's structure and ground state.", "The gap in r²SCAN is typically 20 to 30% too narrow, by our tests."], "caution": "Some of these results are doubtful; see the notes after them.", "structure": {"cell": {"a": 4.045, "c": 20.293}, "sites": [["Cd", "3a", 0, 0, 0], ["Zn", "3a", 0, 0, 0.4908], ["Se", "3a", 0, 0, 0.6111], ["S", "3a", 0, 0, 0.1246]], "relaxed_in": "r²SCAN", "starting_structure": "a calculated one from the Alexandria database", "slab": {"atoms": 32, "thickness_A": 21.2, "surface_cell": {"a": 4.04, "b": 9.16, "gamma": 77.2}}}, "values": {"mean_surface_energy_J_per_m2": null, "ionisation_energy_eV": null, "electron_affinity_eV": null}, "ground_state": {"method": "r²SCAN", "program": "dft", "energy_above_hull_meV_per_atom": 86, "magnetic_order": "none"}, "notes_on_the_results": {"notes": ["As cut, the slab seems to have an electric field inside, from a polar cut or from charge that passes between its sides, and it wasn't relaxed. Another termination of this face needn't have one. Such a field tilts a slab's levels, and makes its energy depend on its thickness. So its figures are unreliable, and none is given as a value."], "on_the_method": {"known_error": "None applies, since it gives no value."}}, "run_times": {"this_property": ["The learned potential PET-OMat, first guess at the structure, which DFT may not use (4 atoms): 16 s on 4 vCPUs (Intel Xeon).", "The learned potential PET-OMat, screening and relaxations of candidate slabs, 5 runs (at most 128 atoms): from 45 s (1 face) to 2.8 min (12 faces) on 16 vCPUs (AMD EPYC), summing to 7.0 min.", "r²SCAN relaxation in a fixed cell (28 atoms, 9 k-points, cell with vacuum, 5 steps): 82 s on 4 vCPUs (AMD EPYC 7R13).", "r²SCAN relaxation in a fixed cell, 3 runs (cell with vacuum): from 11 s (20 atoms, 8 k-points, 6 steps) to 27 s (28 atoms, 8 k-points, 7 steps) on 16 vCPUs, summing to 57 s.", "r²SCAN single point, 11 runs: from 3 s (4 atoms, 108 k-points) to 2.0 min (4 atoms, 2,254 k-points) on 4 vCPUs, summing to 7.9 min.", "r²SCAN single point, 12 runs: from 11 s (28 atoms, 15 k-points, cell with vacuum) to 3.5 min (32 atoms, 84 k-points, cell with vacuum) on 16 vCPUs, summing to 16 min.", "r²SCAN single point with band energies, 2 runs (cell with vacuum): 39 s (40 atoms, 9 k-points, bands at 20 k-points) and 73 s (28 atoms, 15 k-points, bands at 26 k-points) on 16 vCPUs.", "r²SCAN single point with band energies, 2 runs (4 atoms, bands at 1 k-point): 4 s (75 k-points) and 5 s (196 k-points) on 4 vCPUs (AMD EPYC).", "HSE06 single point (4 atoms, 196 k-points): 11 s on 16 vCPUs (AMD EPYC).", "HSE06 single point, 2 runs (cell with vacuum): 33 s (28 atoms, 4 k-points) and 37 s (20 atoms, 6 k-points) on 16 vCPUs.", "Together these used 7.8 vCPU-hours.", "These runs were for 6 cuts of its faces together."]}}